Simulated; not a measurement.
{"formula": "Au7InGe2", "space_group": "I4/mmm", "property": "electric field gradients and quadrupole couplings", "method": {"name": "r²SCAN", "program": "dft", "known_error": "In our tests on 74 crystals, 83 quadrupole couplings of various elements lay typically 10% from the measured ones, and within 25% four times in five, though small ones can be far off."}, "notes": ["Spin–orbit coupling is left out, which can move the gradients at and beside Au and In. In our tests it moved some heavy elements' by next to nothing, and Bi's in Bi₂Se₃ by over half."], "caution": "Some of these results are doubtful; see the notes after them.", "structure": {"cell": {"a": 4.332, "c": 20.247}, "sites": [["Au", "2a", 0, 0, 0], ["Au", "4d", 0, 0.5, 0.25], ["Au", "8g", 0, 0.5, 0.0975], ["In", "2b", 0, 0, 0.5], ["Ge", "4e", 0, 0, 0.1744]], "relaxed_in": "r²SCAN", "starting_structure": "a calculated one from the Alexandria database"}, "values": {"sites": null}, "ground_state": {"method": "r²SCAN", "program": "dft", "energy_above_hull_meV_per_atom": 86, "magnetic_order": "none"}, "notes_on_the_results": {"notes": ["The gradients are for atoms at rest. Vzz is the tensor's principal value of largest size, in 10²¹ V/m², and η its asymmetry. C_Q is the size of eQVzz/h, for ¹⁹⁷Au, which has spin 3/2 and Q = +547 mb (Stone, IAEA, INDC(NDS)-0833, 2021). A site's number counts its element's sites in the structure's order. None is given as a value, since a gradient at Au didn't settle.", "At Au1, Vzz = −1.92 along c and η = 0, so ¹⁹⁷Au has C_Q = 25.4 MHz and its NQR line at 12.7 MHz.", "The gradient at Au2 didn't settle, since its Vzz of about +0.40 changes by 0.13 on a coarser mesh of k-points.", "At Au3, Vzz = −6.88 at right angles to c and η = 0.49, so ¹⁹⁷Au has C_Q = 91.0 MHz and its NQR line at 47.3 MHz.", "By Löwdin's projections, Au1's d orbitals hold 9.72 electrons, and dxy + dx²−y² − (dxz + dyz)/2 − dz² is −0.01, with z along the axis of Vzz; Au3's d orbitals hold 9.69 electrons, and dxy + dx²−y² − (dxz + dyz)/2 − dz² is +0.05, with z along the axis of Vzz. These counts move charge from anions to cations, so they compare only between sites with like neighbours, and to about 0.03 electron. A positive imbalance makes Vzz more positive, but uneven p orbitals, which aren't counted, often outweigh it.", "Vzz at other sites: In −2.37, Ge +2.79.", "At another element's site that isn't called unsure, a coarser mesh of k-points may change the gradient by up to a quarter, or by 0.04 × 10²¹ V/m² where it is small."]}, "run_times": {"this_property": ["r²SCAN single point with electric field gradients, 2 runs (10 atoms, 800 eV cutoff): 15 s (1,125 k-points) and 67 s (2,048 k-points) on 16 vCPUs.", "r²SCAN single point (10 atoms, 512 k-points): 46 s on 4 vCPUs (Intel Xeon).", "Together these used 25 vCPU-minutes."]}}